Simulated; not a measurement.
{"formula": "Mg14InAl", "space_group": "P4/mmm", "property": "electric field gradients and quadrupole couplings", "method": {"name": "r²SCAN", "program": "dft", "known_error": "In our tests on 74 crystals, 83 quadrupole couplings of various elements lay typically 10% from the measured ones, and within 25% four times in five, though small ones can be far off."}, "notes": ["The gradients are for atoms at rest. Vzz is the tensor's principal value of largest size. A coupling is the size of eQVzz/h, for the isotope's tabulated quadrupole moment Q (Stone, IAEA, INDC(NDS)-0833, 2021). A site's number counts its element's sites in the structure's order.", "Spin–orbit coupling is left out, which can move the gradients at and beside In. In our tests it moved some heavy elements' by next to nothing, and Bi's in Bi₂Se₃ by over half."], "caution": "Some of these results are doubtful; see the notes after them.", "values": {"sites": {"Mg1": {"Vzz_1e21_V_per_m2": null}, "Mg2": {"Vzz_1e21_V_per_m2": -0.21, "asymmetry": 0.0, "isotope": "25Mg", "quadrupole_coupling_size_MHz": 1.02, "highest_NQR_line_MHz": 0.305}, "Mg3": {"Vzz_1e21_V_per_m2": 0.17, "asymmetry": 0.29, "isotope": "25Mg", "quadrupole_coupling_size_MHz": 0.842, "highest_NQR_line_MHz": 0.249}, "Mg4": {"Vzz_1e21_V_per_m2": null}, "Mg5": {"Vzz_1e21_V_per_m2": 0.09, "asymmetry": 0.12, "isotope": "25Mg", "quadrupole_coupling_size_MHz": 0.449, "highest_NQR_line_MHz": 0.134}, "In": {"Vzz_1e21_V_per_m2": 2.66, "asymmetry": 0.0, "isotope": "115In", "quadrupole_coupling_size_MHz": 49.7, "highest_NQR_line_MHz": 8.29}, "Al": {"Vzz_1e21_V_per_m2": 0.43, "asymmetry": 0.0, "Vzz_axis": "along c", "isotope": "27Al", "quadrupole_coupling_size_MHz": 1.53, "highest_NQR_line_MHz": 0.458}}}, "structure": {"cell": {"a": 6.293, "c": 8.925}, "sites": [["Mg", "1a", 0, 0, 0], ["Mg", "1c", 0.5, 0.5, 0], ["Mg", "2e", 0, 0.5, 0.5], ["Mg", "2f", 0, 0.5, 0], ["Mg", "8r", 0.2528, 0.2528, 0.2569], ["In", "1b", 0, 0, 0.5], ["Al", "1d", 0.5, 0.5, 0.5]], "relaxed_in": "r²SCAN", "starting_structure": "a calculated one from the Alexandria database"}, "ground_state": {"method": "r²SCAN", "program": "dft", "energy_above_hull_meV_per_atom": 18, "magnetic_order": "none"}, "notes_on_the_results": {"notes": ["In 10²¹ V/m², Vzz comes out as −0.12 (asymmetry 0.00) at Mg1 and −0.04 (asymmetry 0.14) at Mg4. That isn't given as a value, since it changes much with the k-points.", "At Al, a coarser mesh of k-points changes the gradient by 17%.", "By Löwdin's projections, Al's p orbital along the axis of Vzz holds 1.20 electrons, and the two across it 1.20 each on average. These counts move charge from anions to cations, so they compare only between sites with like neighbours, and to about 0.03 electron. In our tests an imbalance of under 0.2 electron followed the gradient poorly.", "At Mg2, Mg3, Mg5 and In, a coarser mesh of k-points may change the gradient by up to a quarter, or by 0.04 × 10²¹ V/m² where it is small."]}, "run_times": {"this_property": ["r²SCAN single point with electric field gradients (16 atoms, 490 k-points): 9 s on 16 vCPUs (AMD EPYC).", "r²SCAN single point with electric field gradients (16 atoms, 256 k-points): 20 s on 4 vCPUs (AMD EPYC).", "r²SCAN single point (16 atoms, 640 k-points): 17 s on 16 vCPUs (AMD EPYC).", "Together these used 8.3 vCPU-minutes."]}}